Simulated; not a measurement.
{"formula": "Ca3Al2TiSi3O13F2", "space_group": "P-1", "property": "band gap", "method": {"name": "HSE06, without phonons or spin–orbit coupling, but for the values that name the coupling", "program": "dft"}, "notes": ["HSE06's band edges were sought on its k-mesh, at points where the ground state's bands lie at or near their edges, and where its own levels pointed to a narrower gap. So a place that symmetry doesn't fix is usually taken from those bands, and is only rough.", "Coordinates of k are in the reciprocal axes of the conventional cell."], "structure": {"cell": {"a": 5.369, "b": 6.97, "c": 14.681, "alpha": 83.85, "beta": 87.11, "gamma": 75.56}, "sites": [["Ca", "2i", 0.1133, 0.4738, 0.7746], ["Ca", "2i", 0.2191, 0.1965, 0.5541], ["Ca", "2i", 0.4421, 0.142, 0.1128], ["Al", "2i", 0.3334, 0.1678, 0.335], ["Al", "2i", 0.3336, 0.6683, 0.3356], ["Ti", "1a", 0, 0, 0], ["Ti", "1c", 0, 0.5, 0], ["Si", "2i", 0.0882, 0.9767, 0.767], ["Si", "2i", 0.2476, 0.6871, 0.5611], ["Si", "2i", 0.4221, 0.6451, 0.1107], ["O", "2i", 0.004, 0.1853, 0.6998], ["O", "2i", 0.0421, 0.184, 0.4136], ["O", "2i", 0.0997, 0.2264, 0.0222], ["O", "2i", 0.1192, 0.0326, 0.8707], ["O", "2i", 0.1235, 0.1568, 0.2357], ["O", "2i", 0.2111, 0.5126, 0.1082], ["O", "2i", 0.2173, 0.6362, 0.4568], ["O", "2i", 0.2975, 0.4983, 0.914], ["O", "2i", 0.3285, 0.4791, 0.629], ["O", "2i", 0.3534, 0.8454, 0.039], ["O", "2i", 0.377, 0.8465, 0.7429], ["O", "2i", 0.4529, 0.7002, 0.2139], ["O", "2i", 0.4582, 0.8213, 0.5647], ["F", "2i", 0.2458, 0.4405, 0.3121], ["F", "2i", 0.4215, 0.8958, 0.3587]], "relaxed_in": "r²SCAN", "starting_structure": "a calculated one from the Materials Project"}, "values": {"band_gap_eV": 4.89, "gap_type": "indirect, but nearly direct", "valence_top_at": "near k = (0.11, 0.09, 0.21)", "conduction_bottom_at": "Γ", "least_direct_gap_eV": 4.92, "least_direct_gap_at": "Γ", "band_gap_with_spin_orbit_eV": 4.89}, "ground_state": {"method": "r²SCAN", "program": "dft", "energy_above_hull_meV_per_atom": 4, "band_gap_eV": 3.66, "magnetic_order": "none"}, "notes_on_the_results": {"notes": ["At their nearest, the two edges' k-points lie 0.16 Å⁻¹ apart.", "Spin–orbit coupling doesn't change the gap in r²SCAN on this structure, and so is taken not to change HSE06's."], "on_the_method": {"known_error": "In our tests on 35 oxides of early transition metals to which it gave over 4 eV, HSE06's gap was always wider than the measured one, mostly an edge of absorption, by 1.0 eV on average."}}, "run_times": {"this_property": ["HSE06 single point with band energies (48 atoms, 12 k-points, bands at 7 k-points): 48 s on 16 vCPUs (AMD EPYC).", "r²SCAN+SOC single point with band energies (48 atoms, 24 k-points, with a search for the band edges over many further k-points): 36 s on 16 vCPUs (AMD EPYC).", "Together these used 22 vCPU-minutes.", "Of these, the runs added for a study of the band edges with spin–orbit coupling (methods run: r²SCAN+SOC) used 9.6 vCPU-minutes.", "A calculation may also rest on runs that weren't added for it."]}}